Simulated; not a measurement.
{"formula": "CuScSeS", "space_group": "C2/m", "property": "spin–orbit splittings at the band edges", "method": {"name": "r²SCAN with spin–orbit coupling", "program": "dft", "known_error": "In our tests on 11 semiconductors with no atom heavier than tellurium, r²SCAN's split-off energies were typically 5% under the measured ones (in Carrier and Wei, arXiv:cond-mat/0403409), while its gaps are usually too narrow, and its spin splittings have had only one test against measurement (Sakano et al., arXiv:1205.3005)."}, "notes": ["The bands, and so the gap, were made self-consistent with spin–orbit coupling, with no atom moved.", "The crystal has an inversion, which with time reversal keeps every level twofold, so no band's spins are split.", "Coordinates of k are in the reciprocal axes of the conventional cell.", "The remaining notes are on the crystal's structure and ground state.", "r²SCAN puts Cu's and Ag's filled d levels too high, so such a compound's gap is typically 0.6 to 1.1 eV too narrow, and can close."], "values": {"r²SCAN_gap_without_the_coupling_eV": 1.01, "r²SCAN_gap_with_the_coupling_eV": 0.98, "valence_top_at": "Γ", "conduction_bottom_at": "near k = (0.84, 0.44, −0.53)", "valence_split_off_energy_eV": 0.13, "valence_spin_splitting_meV": 0, "valence_spin_splitting_coefficient_α_eV_Å": 0, "conduction_spin_splitting_meV": 0, "conduction_spin_splitting_coefficient_α_eV_Å": 0}, "structure": {"cell": {"a": 13.948, "b": 3.779, "c": 6.601, "beta": 115.74}, "sites": [["Cu", "4i", 0.0648, 0, 0.3909], ["Sc", "4i", 0.2534, 0, 0.2649], ["Se", "4i", 0.1269, 0, 0.8069], ["S", "4i", 0.3655, 0, 0.6914]], "relaxed_in": "r²SCAN", "starting_structure": "a calculated one, made by putting other elements into a structure from the Materials Project or the Crystallography Open Database and relaxing it with the learned potential PET-OMat"}, "ground_state": {"method": "r²SCAN", "program": "dft", "energy_above_hull_meV_per_atom": 1, "magnetic_order": "none"}, "notes_on_the_results": {"notes": ["Without the coupling, the valence edge at Γ has three levels within 205 meV. With it, the second pair of levels there lies 126 meV lower than the first, and the third 262 meV lower. That fits one threefold level which the crystal field has split, with a split-off energy of 135 meV, though the levels' orbitals weren't examined.", "Without the coupling, the conduction edge isn't a threefold level that lies clear of the other bands, so it gets no split-off energy."]}, "run_times": {"this_property": ["r²SCAN+SOC single point with band energies (8 atoms, 60 k-points, with a search for the band edges over many further k-points): 28 s on 16 vCPUs (AMD EPYC)."]}}